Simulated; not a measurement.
{"formula": "CsTlSe", "space_group": "P4/nmm", "property": "effective masses", "method": {"name": "r²SCAN+rVV10 without spin–orbit coupling or phonons, as the bare bands' conductivity masses, averaged over each edge's carriers at 300 K", "program": "The DFT code and BoltzTraP2 26.3.1", "known_error": "In our tests against HSE06 with spin–orbit coupling, r²SCAN's mean masses were 8% off for the electrons of 12 semiconductors and 13% off for the holes of nine, which were mostly too light."}, "notes": ["A carrier's mass is the harmonic mean over directions.", "The distance to the next band is the least at one k-point, among the states within 0.1 eV of the edge.", "Spin–orbit coupling on its heavy atoms can change the masses markedly.", "Spin–orbit coupling splits a degenerate valence top, and can make the holes' density-of-states mass lighter.", "The remaining notes are on the crystal's structure and ground state.", "The gap in r²SCAN+rVV10 is typically 20 to 30% too narrow, by our tests."], "values": {"electron_mass_mₑ": 0.5, "electron_masses_by_direction_mₑ": {"in the ab plane": 0.75, "along c": 0.31}, "electron_density_of_states_mass_mₑ": 0.85, "effective_density_of_conduction_states_at_300_K_per_cm3": 2e+19, "conduction_bottom_at": "M", "distance_to_the_next_conduction_band_eV": 0.0, "hole_mass_mₑ": 1.5, "hole_masses_by_direction_mₑ": {"in the ab plane": 1.0, "along c": 9.5}, "hole_density_of_states_mass_mₑ": 3.4, "effective_density_of_valence_states_at_300_K_per_cm3": 1.6e+20, "valence_top_at": "M", "distance_to_the_next_valence_band_eV": 0.0}, "structure": {"origin_choice": 2, "cell": {"a": 5.135, "c": 8.534}, "sites": [["Cs", "2c", 0.25, 0.25, 0.3469], ["Tl", "2a", 0.75, 0.25, 0], ["Se", "2c", 0.25, 0.25, 0.7683]], "relaxed_in": "r²SCAN+rVV10", "starting_structure": "a calculated one, made by putting other elements into a structure from the Materials Project or the Crystallography Open Database and relaxing it with the learned potential PET-OMat"}, "ground_state": {"method": "r²SCAN+rVV10", "program": "dft", "energy_above_hull_meV_per_atom": 76, "magnetic_order": "none"}, "notes_on_the_results": {"notes": ["Two bands meet at the conduction bottom, to within 5 meV.", "Two bands meet at the valence top, to within 5 meV.", "The remaining notes are on the crystal's structure and ground state.", "The crystal lies 76 meV per atom above another structure of this formula, one from our own calculations in space group C2/m."]}, "run_times": {"this_property": ["r²SCAN+rVV10 single point with band energies, 2 runs (6 atoms, 75 k-points): 7 s (bands at 1 k-point) and 12 s (bands at 32 k-points) on 4 vCPUs (Intel Xeon).", "r²SCAN+rVV10 single point with band energies, 5 runs (6 atoms, 75 k-points): from 6 s (bands at 172 k-points) to 16 s (bands at 251 k-points) on 16 vCPUs, summing to 48 s.", "BoltzTraP2, band interpolation and Boltzmann transport (6 atoms, 4 bands, 552 irreducible k-points): 12 s on 4 vCPUs (Intel Xeon).", "Together these used 15 vCPU-minutes."]}}